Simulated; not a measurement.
{"formula": "Ba3In8Ga3", "space_group": "C2/m", "property": "orbital make-up of the electronic states", "method": {"name": "r²SCAN, with Löwdin's projections of the states", "program": "our DFT code", "known_error": "In our tests on 61 crystals, our DFT code and VASP agreed within 0.05 eV on a centre and 1 point on a share nine times in ten, but another choice of orbitals often changes a share by 10 to 60% of itself, and typically moves a centre by 0.1 eV, or by 0.3 for an early metal's d and 0.7 for a metal's p."}, "notes": ["Our DFT code projects the states on free atoms' orbitals, made orthogonal by Löwdin's method, and our own script averages over energy, so counts and shares are approximate.", "A shell's centre is the mean energy of the middle 80% of its filled states, over all its element's atoms, and its marks are the means around their 10% and 90% points. Its count includes its share of the bonds, so a formally empty shell has one too.", "Energies are from the Fermi level, and states are counted down to −17 eV. A shell may have gaps between its marks, so its centre is a mean and needn't be a level. Weight in a distant band can pull a mark far out, and the centre too.", "Densities of states are of both spins, and are converged to about 5%, except beside narrow peaks and in dips. Those at the Fermi level are averaged over about 0.1 eV, so beside a steep edge they take in its tail.", "The rest of the states lies in shells that aren't named, such as most elements' outer s, or in no orbital, as between the atoms. Most metals' empty p shells aren't projected on, so their neighbours' counts and shares take in part of that weight.", "The empty d shell of Ba is projected on for the shares, and not for the counts.", "The d shell of Ba is wide enough to take in part of the neighbours' states, so its weight at the Fermi level can be too high.", "These states are calculated without spin–orbit coupling, which would split Ba 5p and In 5p."], "values": {"filled_shells": {"Ba 5p": {"electrons_per_atom": 5.9, "centre_eV": -13.82, "lower_mark_eV": -14.0, "upper_mark_eV": -13.1}, "In 5s": {"electrons_per_atom": 1.2, "centre_eV": -5.3, "lower_mark_eV": -8.2, "upper_mark_eV": -1.8}, "In 5p": {"electrons_per_atom": 2.1, "centre_eV": -2.82, "lower_mark_eV": -8.0, "upper_mark_eV": -0.5}, "Ga 4s": {"electrons_per_atom": 1.3, "centre_eV": -5.77, "lower_mark_eV": -8.3, "upper_mark_eV": -2.0}, "Ga 4p": {"electrons_per_atom": 2.2, "centre_eV": -2.57, "lower_mark_eV": -7.1, "upper_mark_eV": -0.6}}, "states_at_the_fermi_level_per_eV_per_atom": 0.43, "mean_states_per_eV_per_atom_in_ranges_from_the_fermi_level": {"−1.5 to 0 eV": 0.52, "−0.3 to 0 eV": 0.42, "0 to 0.3 eV": 0.38, "0 to 1.5 eV": 0.41}, "shares_at_the_fermi_level_percent": {"In 5p": 44, "Ba 5d": 23, "Ga 4p": 15, "In 5s": 11, "Ga 4s": 4, "the rest": 3}, "states_at_the_fermi_level_per_eV_per_atom_of_its_element": {"Ba 5d": 0.45, "In 5s": 0.079, "In 5p": 0.33, "Ga 4s": 0.081, "Ga 4p": 0.3}}, "structure": {"cell": {"a": 18.268, "b": 4.867, "c": 11.218, "beta": 127.49}, "sites": [["Ba", "2a", 0, 0, 0], ["Ba", "4i", 0.3202, 0, 0.3219], ["In", "4i", 0.1443, 0, 0.8716], ["In", "4i", 0.1568, 0, 0.4217], ["In", "4i", 0.3356, 0, 0.9563], ["In", "4i", 0.4963, 0, 0.7124], ["Ga", "2c", 0, 0, 0.5], ["Ga", "4i", 0.3382, 0, 0.7106]], "relaxed_in": "r²SCAN", "starting_structure": "a calculated one from the Alexandria database"}, "ground_state": {"method": "r²SCAN", "program": "our DFT code", "energy_above_hull_meV_per_atom": 86, "magnetic_order": "none"}, "notes_on_the_results": {"notes": ["Within 1.5 eV of the Fermi level the density of states, per eV and atom and averaged over about 0.1 eV, is highest (0.74) at −1.45 eV. It stays above half of that from −1.93 to +0.18 eV, which reaches beyond those 1.5 eV. Within 1.5 eV of the Fermi level it is lowest (0.28) at +0.60 eV."]}, "run_times": {"this_property": ["Our DFT code, r²SCAN single point with density of states, 2 runs (14 atoms, 8×8×8 k-mesh, 15×15×15 k-mesh for the density of states): 3.5 to 3.7 min each on 16 vCPUs (AMD EPYC).", "Of these, the runs added for the analysis of the shells (methods run: r²SCAN) used 59 vCPU-minutes.", "Of these, the runs added for the analysis of the Fermi level (methods run: r²SCAN) used 57 vCPU-minutes.", "A calculation may also rest on runs that weren't added for it."]}}